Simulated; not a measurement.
{"formula": "LaPt4Ge12", "space_group": "Im-3", "property": "plasma frequency and Fermi velocity", "method": {"name": "r²SCAN", "program": "The DFT code and BoltzTraP2 26.3.1", "known_error": "In our tests on 28 metals, its plasma frequencies missed the measured ones by 13% in the median and were mostly too high, most of all in the magnets Fe and FeSn, at 1.7 and 2.6 times the measured."}, "notes": ["BoltzTraP2 interpolated the bands from 1956 irreducible k-points. The sums over the Fermi surface are at 300 K, without spin–orbit coupling. The plasma frequency is Drude's, unscreened. All electrons are taken to have one mean free path λ, which isn't calculated. Correlations that make electrons heavier are left out."], "structure": {"cell": {"a": 8.659}, "sites": [["La", "2a", 0, 0, 0], ["Pt", "8c", 0.25, 0.25, 0.25], ["Ge", "24g", 0, 0.1508, 0.3554]], "relaxed_in": "r²SCAN", "starting_structure": "a calculated one from the Materials Project"}, "values": {"plasma_frequency_eV": 3.57, "rms_fermi_velocity_1e5_m_per_s": 3.8, "resistivity_times_mean_free_path_1e-16_ohm_m2": 17.3}, "ground_state": {"method": "r²SCAN", "program": "dft", "energy_above_hull_meV_per_atom": 10, "magnetic_order": "none"}, "run_times": {"this_property": ["r²SCAN single point with band energies, 12 runs (17 atoms, 6×6×6 k-mesh): from 10 s (bands at 23 k-points) to 71 s (bands at 978 k-points) on 16 vCPUs (AMD EPYC), summing to 7.0 min.", "BoltzTraP2, band interpolation and Boltzmann transport, 6 runs (17 atoms): from 4 s (6 bands, 23 irreducible k-points) to 27 s (7 bands, 1,956 irreducible k-points) on 4 vCPUs (AMD EPYC), summing to 51 s.", "Together these used 1.9 vCPU-hours."]}}